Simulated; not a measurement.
{"formula": "BaIr2GaGe", "space_group": "I4mm", "property": "optical response and colour of a metal", "method": {"name": "r²SCAN", "program": "dft", "known_error": "In our tests on 21 metals, its reflectance near 633 nm missed the measured one by 4 percentage points in the median, but by 19 to 28 in copper, TiN and AuAl₂, and in an earlier test by 38 in VN."}, "notes": ["The spectrum is that of independent particles, without local fields or spin–orbit coupling. The free electrons' damping isn't calculated, but taken as 0.1 eV. The transitions between bands are smeared by 0.1 eV, and their lifetimes, which would smooth peaks and dips, are left out.", "A reflectance is a flat surface's at normal incidence, and the colour is that of its mirror reflection in daylight. They and ε are means over polarisations. The film is free-standing and has that mean ε, and the sunlight is AM1.5G. The sphere is far smaller than the wavelength, and a value for a range is a mean over photon energy. The dip is the lowest clear local minimum from 390 to 750 nm, and its place is only rough.", "The lowest plasmon is taken as the first energy at which ε₁ rises through zero with an ε₂ under 2, or under 5 if that zero is sharp. The strongest peak of energy loss can lie far higher. Over 8 eV ε₁ often grazes zero, so the plasmon can be many eV wide, and another zero could have counted. Its energy hasn't been tested against measurement."], "structure": {"cell": {"a": 4.292, "c": 11.311}, "sites": [["Ba", "2a", 0, 0, 0], ["Ir", "4b", 0, 0.5, 0.2472], ["Ga", "2a", 0, 0, 0.3559], ["Ge", "2a", 0, 0, 0.6436]], "relaxed_in": "r²SCAN", "starting_structure": "a calculated one from the Open Quantum Materials Database"}, "values": {"unscreened_plasma_energy_of_free_electrons_eV": 3.81, "least_unscreened_plasma_energy_over_polarisations_eV": 3.09, "polarisation_of_plasmon_and_onset": "along c", "lowest_plasmon_eV": 12.43, "interband_onset_eV": null, "reflectance_percent": {"450 nm": 41, "550 nm": 42, "633 nm": 45, "650 nm": 47}, "permittivity_at_633_nm": {"ε1": 3.0, "ε2": 15}, "dip_in_reflectance": {"wavelength_nm": 500, "reflectance_percent": 40}, "interband_ε2": {"0.5 eV": 7.4, "0.75 eV": 6.4, "1 eV": 11, "1.25 eV": 18, "1.5 eV": 25, "2 eV": 15, "3 eV": 16, "5 eV": 5.9}, "colour_CIELAB": {"L*": 71, "a*": 3, "b*": 2, "C*": 3}, "sunlight_absorbed_by_an_opaque_piece_percent": 51, "daylight_through_a_10_nm_film_percent": 31, "width_of_hyperbolic_range_eV": 0.21, "absorption_of_a_small_sphere_in_water_um2_per_um3": {"400 to 700 nm": 16, "700 to 1350 nm": 6.2}, "mean_interband_ε2_from_800_to_2500_nm": 13}, "ground_state": {"method": "r²SCAN", "program": "dft", "energy_above_hull_meV_per_atom": 25, "magnetic_order": "none"}, "notes_on_the_results": {"notes": ["The free electrons' plasma energy is 3.81 eV (3.1 across c and 4.9 along c). The plasmon is given for light polarised along c, where the crystal conducts best. That polarisation's ε₁ first rises through zero at 2.00 eV, but with an ε₂ of 5.8 that is too damped to count as a plasmon. The lowest zero that is sharp, or has little loss, is the plasmon at 12.43 eV.", "Up to 8 eV, the mean ε₂ of the transitions between bands has local peaks of 25 at 1.5 eV and 16 at 3.0 eV. For light polarised along c, the ε₂ of the transitions between bands is already over 1 at 0.3 eV, the lowest energy that is looked at, so no onset is given. A clear window, in which it stays under 1 just above the plasmon, is looked for only where the plasmon lies under 5 eV.", "At 633 nm, by axis, ε is 4.7 + 20i across c and −0.43 + 5.8i along c. Depending on the polarisation, it reflects 51% across c and 35% along c, a contrast of 16 points.", "The absorption of a small sphere of it in water has no strong, clear peak between 0.5 and 5 eV, but rises to 57 μm² per μm³ by 5 eV. The sphere's plasmon needs ε₁ near −3.5 and a small ε₂.", "From 0.74 eV to 0.95 eV the crystal is hyperbolic: ε₁ is negative for one polarisation and positive for another, and in both larger in size than ε₂. The loss matters least at 0.89 eV, where ε is 17 + 11i across c and −14 + 8.9i along c. Its lower end is set by the positive ε₁, and just beyond it ε is 9.1 + 9.4i across c. Its upper end is set by the negative ε₁, and just beyond it ε is −9.2 + 9.4i along c."]}, "run_times": {"this_property": ["r²SCAN single point with independent-particle optics (5 atoms, 576 k-points, 82 bands, k·p interpolation between the k-points): 55 s on 4 vCPUs (AMD EPYC)."]}}